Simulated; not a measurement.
{"formula": "CaGeO3", "space_group": "I4_1/a", "property": "point defect", "of": {"defect": "Ge on Ca's site", "site": ["Ca", "8c", 0, 0, 0]}, "method": {"name": "HSE06 supercell at one k-point, with the atoms held where r²SCAN left them after a search in PBEsol, and corrected for its size", "program": "VASP 6.6.1, with our DFT code for the band gap and the permittivities, and pydefect 0.10.1 for the correction"}, "notes": ["Only the nearest neighbours are listed, so longer bonds may be left out.", "The remaining notes are on the crystal's structure and ground state.", "The measured crystal that matches it was made under high pressure, and may be only metastable at normal pressure.", "The gap in r²SCAN is typically 20 to 30% too narrow, by our tests."], "caution": "Some of these results are doubtful; see the notes after them.", "values": {"host_band_gap_eV": 4.58, "stable_charges": null, "transition_levels": [{"charges": "+2/0", "above_valence_band_eV": null, "below_conduction_band_eV": null}]}, "structure": {"origin_choice": 2, "cell": {"a": 12.519, "c": 12.363}, "sites": [["Ca", "8c", 0, 0, 0], ["Ca", "8e", 0, 0.25, 0.373], ["Ca", "16f", 0.1244, 0.0034, 0.2473], ["Ge", "4a", 0, 0.25, 0.125], ["Ge", "4b", 0, 0.25, 0.625], ["Ge", "8d", 0, 0, 0.5], ["Ge", "16f", 0.1266, 0.0148, 0.7429], ["O", "16f", 0.0305, 0.0666, 0.8292], ["O", "16f", 0.0406, 0.1468, 0.5346], ["O", "16f", 0.0423, 0.4569, 0.3606], ["O", "16f", 0.0677, 0.3332, 0.0331], ["O", "16f", 0.1391, 0.4739, 0.5563], ["O", "16f", 0.1717, 0.0384, 0.0503]], "relaxed_in": "r²SCAN", "starting_structure": "a measured one from the Crystallography Open Database"}, "ground_state": {"method": "r²SCAN", "program": "our DFT code", "energy_above_hull_meV_per_atom": 0, "magnetic_order": "none"}, "notes_on_the_results": {"notes": ["Charges from +2 to 0 were calculated, in a supercell of 80 atoms whose images lie 10.8 Å apart. There, at one mean-value k-point, away from Γ, VASP relaxed 13 defect structures with PBEsol, and then, with r²SCAN, the best at each charge that the defect held. A relaxation stops, often at its first step in the second functional, once it is predicted to gain under 4 meV more in the first or 8 meV in the second, and that gain is counted. One that runs out of steps may have up to 50 meV left. The size correction (after Kumagai and Oba) uses a static permittivity of 10.0 to 10.4 by axis. Of three sites it is on the one that is lowest at a charge of +2, by 2.14 and 2.75 eV in PBEsol. Its other charges were started only there, and on another site its levels may differ.", "VASP then ran HSE06 on three of the defect's structures and on the perfect cell, with the atoms held. Those are the states that were stable in r²SCAN or might become so, and the hybrid hasn't tested any other charge. The valence-band top is the perfect cell's highest level, moved by r²SCAN's step from its k-point to the true top, and the gap of 4.6 eV is HSE06's by our DFT code.", "As the Fermi level rises through the gap, the defect's charge seems to go from +2 to 0. (+2/0) isn't settled: at a charge of +1, the study in r²SCAN, with self-interaction taken out, traps its electron, and the hybrid binds it less than that study does, and by under 0.6 eV if at all, on a structure from that study. Whatever that state's energy, the charges +2 and 0 cross 3.65 eV above the valence-band top and 0.92 eV below the conduction-band bottom. The charge of 0 may not be stable at all, since the state at a charge of +1 may lie lower. No negative state was found to be stable in the gap.", "Counting from the valence-band top, the study from r²SCAN's energies, in the same gap, has (+2/+1) at 3.60 eV; (+1/0) at 3.74 eV. That study's energy at a charge of +1 isn't plain r²SCAN's, whose self-interaction tends to spread a carrier. The trapped electron's energy is taken from its orbital, as calculated in the same structure without that carrier. Not all of that study's levels are settled.", "At a charge of +2, it has 6 O at 1.91 to 1.97 Å, where Ca had 6 O at 2.29 Å. At a charge of 0, it has 6 O at 2.23 to 2.29 Å, where Ca had 6 O at 2.29 Å.", "With self-interaction taken out, the study in r²SCAN traps an electron 0.97 eV from the conduction-band bottom, at a charge of +1. Methods can differ by half an eV or more on such a carrier, even on one structure.", "No run was made at a negative charge, since the search stops where PBEsol shows no level of the defect's own for more electrons, so such a state isn't ruled out.", "These further numbers aren't settled. A state at a charge of +1 isn't counted, since a carrier is bound less than in r²SCAN with its self-interaction taken out. If it is counted, then by HSE06's own states, at +2, +1 and 0, the metastable (+2/+1) lies 0.57 eV below the conduction-band bottom.", "HSE06 often makes so wide a gap too narrow, by a few tenths of an eV or, in the widest, by over 2 eV, so levels may lie further from one edge or both than is given, and one just inside the true gap may be missed."], "on_the_method": {"known_error": "This sort of defect wasn't checked systematically, but donors' levels deeper than 0.1 eV were 0.3 eV from measured ones on average, and anion vacancies' 0.5 eV."}}, "run_times": {"this_property": ["Our DFT code, r²SCAN single point (80 atoms, 16 k-points): 16 s on 16 vCPUs (AMD EPYC).", "Our DFT code, HSE06 single point (80 atoms, 4 k-points): 3.2 min on 32 vCPUs (AMD EPYC).", "Our DFT code, r²SCAN single point with band energies (80 atoms, 3×3×3 k-mesh, bands at 4 k-points): 24 s on 16 vCPUs (AMD EPYC).", "Our DFT code, r²SCAN DFPT Γ-point phonons, permittivity and Born charges with their ground state (80 atoms, 16 k-points, further k-points of its own for the field's response): 5.7 min on 16 vCPUs (AMD EPYC).", "pydefect, finite-size charge corrections, 19 runs: 2 to 3 s each on 4 vCPUs, summing to 41 s.", "Its runs, timed or not, include those on the perfect crystal, and the semilocal search for the defect's structures."]}}